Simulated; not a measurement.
{"formula": "Ga3HfCl7", "space_group": "Cm", "property": "orbital make-up of the electronic states", "method": {"name": "r²SCAN+rVV10, with Löwdin's projections of the states", "program": "our DFT code", "known_error": "In our tests on 61 crystals, our DFT code and VASP agreed within 0.05 eV on a centre and 1 point on a share nine times in ten, but another choice of orbitals often changes a share by 10 to 60% of itself, and typically moves a centre by 0.1 eV, or by 0.3 for an early metal's d and 0.7 for a metal's p."}, "notes": ["Our DFT code projects the states on free atoms' orbitals, made orthogonal by Löwdin's method, and our own script averages over energy, so counts and shares are approximate.", "A shell's centre is the mean energy of the middle 80% of its filled states, over all its element's atoms, and its marks are the means around their 10% and 90% points. Its count includes its share of the bonds, so a formally empty shell has one too.", "Energies are from the valence-band top, and states are counted down to −17 eV. A shell may have gaps between its marks, so its centre is a mean and needn't be a level. Weight in a distant band can pull a mark far out, and the centre too.", "The shares of the highest filled and the lowest empty state are means over any states that are degenerate with them. Those within 0.3 eV can differ, since a flatter band nearby can outweigh that state.", "The rest of the states lies in shells that aren't named, such as most elements' outer s, or in no orbital, as between the atoms. Most metals' empty p shells aren't projected on, so their neighbours' counts and shares take in part of that weight.", "These states are calculated without spin–orbit coupling, which would split Hf 5d.", "The remaining notes are on the crystal's structure and ground state.", "The gap of a halide in r²SCAN+rVV10 is typically 25 to 35% too narrow, by our tests."], "caution": "The crystal's structure or ground state is in some doubt; see the notes after the results.", "structure": {"cell": {"a": 9.758, "b": 9.741, "c": 6.732, "beta": 113.3}, "sites": [["Ga", "2a", 0, 0, 0], ["Ga", "4b", -0.0467, 0.2374, 0.548], ["Hf", "2a", 0.4452, 0, 1.0536], ["Cl", "2a", -0.0562, 0, 0.3174], ["Cl", "2a", 0.3016, 0, 0.2926], ["Cl", "2a", 0.5864, 0, 0.8299], ["Cl", "4b", 0.1065, 0.3211, 0.2905], ["Cl", "4b", 0.2779, 0.1803, 0.8432]], "relaxed_in": "r²SCAN+rVV10", "starting_structure": "a calculated one from the Alexandria database"}, "values": {"filled_shells": {"Ga 4s": {"electrons_per_atom": 1.9, "centre_eV": -2.74, "lower_mark_eV": -5.4, "upper_mark_eV": -0.4}, "Ga 4p": {"electrons_per_atom": 0.9, "centre_eV": null, "lower_mark_eV": null, "upper_mark_eV": -1.0}, "Hf 5d": {"electrons_per_atom": 2.4, "centre_eV": null, "lower_mark_eV": null, "upper_mark_eV": -2.3}, "Cl 3p": {"electrons_per_atom": 5.4, "centre_eV": -2.84, "lower_mark_eV": -4.6, "upper_mark_eV": -1.5}}, "shares_within_0.3_eV_of_the_valence_band_top_percent": {"Ga 4s": 50, "Cl 3p": 43, "Ga 4p": 5, "Hf 5d": 1, "the rest": 1}, "shares_within_0.3_eV_of_the_conduction_band_bottom_percent": {"Hf 5d": 57, "Ga 4p": 29, "Cl 3p": 9, "Ga 4s": 1, "the rest": 4}, "shares_of_the_highest_filled_state_percent": {"Ga 4s": 53, "Cl 3p": 42, "Ga 4p": 4, "the rest": 1}, "shares_of_the_lowest_empty_state_percent": {"Hf 5d": 48, "Ga 4p": 42, "Cl 3p": 5, "Ga 4s": 1, "the rest": 4}}, "ground_state": {"method": "r²SCAN+rVV10", "program": "our DFT code", "energy_above_hull_meV_per_atom": 83, "magnetic_order": "none"}, "notes_on_the_results": {"notes": ["Part of Ga 4p lies far down, among the s bands, which pull its lower mark down to −15.2 eV, and can pull its centre too, which comes out at −5.05 eV, so neither is given as a value.", "Part of Hf 5d lies far down, among the s bands, which pull its lower mark down to −15.0 eV, and can pull its centre too, which comes out at −4.92 eV, so neither is given as a value.", "The remaining notes are on the crystal's structure and ground state.", "The crystal's relaxation moved far from the starting structure.", "The crystal's strongest bonds, judged by their lengths, formed chains before its relaxation, and now form a three-dimensional network."]}, "run_times": {"this_property": ["Our DFT code, r²SCAN+rVV10 single point with density of states (11 atoms, 4×4×4 k-mesh, 9×9×9 k-mesh for the density of states): 29 s on 16 vCPUs (AMD EPYC)."]}}